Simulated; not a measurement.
{"property": "binding energies and charge levels of a defect pair", "host": "cuprite Cu₂O", "formula": "Cu2O", "space_group": "Pn-3m", "defect": "Zn on a site of Cu next to a vacancy of O", "symbol": "Zn_Cu–v_O", "method": "The defects' values and the gaps are calculated by DFT, and not measured. The main ones are the hybrid HSE06's, with r²SCAN's beside them where those were obtained. The program is the DFT code, a plane-wave PAW code, at 420 eV, with one mean-value k-point in each supercell. In every functional the cell is held at r²SCAN's lattice, and the host's sites and the distances between them are r²SCAN's. At each charge r²SCAN relaxed many starts in the small cell (sites, bonds made or broken, spins and random moves), and the best of those in the main cell. HSE06 then relaxed the best few at the charges that might be stable, with further starts where a carrier might settle on one atom. Charged cells have Kumagai and Oba's correction (Phys. Rev. B 89, 195205), by our own code, with the static permittivity. Band edges are the perfect crystal's in the same functional, a hybrid's from a coarse mesh plus r²SCAN's change to a fine one, and they aren't shifted to the measured gap. As a check of the size, r²SCAN's lowest structures were relaxed again in the large cell. There is no spin–orbit coupling, dispersion term or vibrational energy. Each run's spin is collinear and fixed. Open shells with no net spin were tried only on dangling bonds in a covalent crystal, or where some moments had turned over by themselves. Holes on separate anions were mostly tried only with parallel spins, so their net spin is undecided.", "known_error": "Against 60 measured levels of pairs, most of them in Si and none a deep one in an oxide, this method's HSE06 missed by 0.09 eV on average and by at most 0.42, so close levels or spins may be in the wrong order, and 14 of the 60 came out metastable or at or beyond a band's edge. Against 18 measured binding energies HSE06 missed by 0.21 eV on average and by at most 0.74, nearly always binding too strongly. Other functionals' values weren't checked against measurements. Levels in wide-gap oxides and nitrides are probably less sure, since they move with the share of exact exchange. The large cell moved about 95% of r²SCAN's levels and bindings by 0.09 eV or less, though it tends to move a layered host's further. Searching 61 defects again, with three times the random moves, found a lower state in HSE06 for 5 of them, by 0.2 to 0.5 eV, and at 7 of 183 stable charges.", "definitions": "The two parts are nearest neighbours of their kinds of site, and an interstitial lies beside its partner or on an atom beside it. A binding energy is the separate parts' energy less the pair's, so it's positive where they attract. At a fixed charge the parts share it in the cheapest way that their counted states allow, which may leave a hole (h⁺) or an electron (e⁻) to the crystal. At a given Fermi level each has its own stable charge, and electrons come and go at that level. A neutral defect is the lowest of its neutral state and its charged ones with their carriers given to the crystal, at the band's edge or self-trapped. Each charge has the lowest sites, shape and spin that were found for it, so a level may join states on unlike sites. Levels are thermodynamic. Stable charges, structures and unlabelled values are HSE06's. A level at or just beyond an edge is of a localised state, and may lie inside the real gap, above all where HSE06's is too narrow. Another functional's values are for the same charges, from its own valence band, and may lie outside its own gap. They're left out where no such state was obtained in it, or its lowest isn't counted. A state isn't counted if a carrier has over 30% of its weight spread on the far half of the atoms, so shallow, hydrogen-like levels are missing, and such a donor or acceptor shows as charged across the gap. Nor is one in which the host breaks down at an extreme charge, by joining its anions with more holes than the parts bring or by further atoms leaving their sites, though most that have a milder charge's shape do count, as do most pairs with v_O at +2. Such states weren't searched in full. A state's energy is its cell's less the perfect cell's, with its electrons exchanged at the valence band's top and no reservoir for its atoms. Its nearest atoms are in Å from its middle. An atom's moment is the spin in its share of the cell, which can be a neighbour's dangling bond's. A small v is a vacancy.", "notes_with_values_in_HSE06_unless_they_name_another_method": [], "band_gap_eV": {"HSE06": 2.03, "r2SCAN": 0.79}, "binding_energies": {"at_fixed_charge": [{"reaction": "Zn_Cu(+1) + v_O(0) → Zn_Cu–v_O(+1)", "binding_eV": {"HSE06": 0.24, "r2SCAN": 0.25, "r2SCAN_in_the_large_cell": 0.27}}, {"reaction": "Zn_Cu(0) + v_O(0) → Zn_Cu–v_O(0)", "binding_eV": {"HSE06": 0.22, "r2SCAN": 0.12, "r2SCAN_in_the_large_cell": 0.11}}, {"reaction": "Zn_Cu(-1) + v_O(0) → Zn_Cu–v_O(-1)", "binding_eV": {"HSE06": 0.33, "r2SCAN": 0.16, "r2SCAN_in_the_large_cell": 0.15}}], "by_fermi_level_in_HSE06": [{"fermi_level": "the valence band's top", "reaction": "Zn_Cu(+1) + v_O(0) → Zn_Cu–v_O(+1)", "binding_eV": {"HSE06": 0.24}}, {"fermi_level": "mid-gap", "reaction": "Zn_Cu(+1) + v_O(0) → Zn_Cu–v_O(+1)", "binding_eV": {"HSE06": 0.24}}, {"fermi_level": "the conduction band's bottom", "reaction": "Zn_Cu(-1) + v_O(0) → Zn_Cu–v_O(-1)", "binding_eV": {"HSE06": 0.33}}], "between_neutral_defects_in_HSE06": {"binding_eV": {"HSE06": 0.22}, "with_their_carriers_in_the_crystal": []}}, "stable_charges_in_HSE06": [1, 0, -1], "charge_transition_levels": [{"transition": "(+1/0)", "above_valence_band_eV": {"HSE06": 1.4, "r2SCAN": 0.63, "r2SCAN_in_the_large_cell": 0.67}, "below_conduction_band_in_HSE06_eV": 0.63}, {"transition": "(0/-1)", "above_valence_band_eV": {"HSE06": 1.9, "r2SCAN": 0.95, "r2SCAN_in_the_large_cell": 0.9}, "below_conduction_band_in_HSE06_eV": 0.13}], "parts_alone": {"Zn_Cu": {"stable_charges_in_HSE06": [1, 0, -1], "charge_transition_levels": [{"transition": "(+1/0)", "above_valence_band_eV": {"HSE06": 1.38, "r2SCAN": 0.5, "r2SCAN_in_the_large_cell": 0.51}, "below_conduction_band_in_HSE06_eV": 0.65}, {"transition": "(0/-1)", "above_valence_band_eV": {"HSE06": 2.01, "r2SCAN": 0.98, "r2SCAN_in_the_large_cell": 0.94}, "below_conduction_band_in_HSE06_eV": 0.02}]}, "v_O": {"stable_charges_in_HSE06": [0], "charge_transition_levels": []}}, "states": [{"method": "HSE06", "charge": 1, "stable_for_fermi_levels_eV": [0.0, 1.4], "net_spin_μB": 0, "structure": "One Zn lies 0.37 Å from a 2-fold site of Cu, with 1 O at 1.91 Å and 3 Cu at 2.49 to 2.50 Å. A 4-fold site of O is empty, 1.47 Å from the Zn. Of the host's other atoms, these have drawn together: Cu–Cu from 3.00 to 2.48 Å, Cu–Cu from 3.00 to 2.48 Å and Cu–Cu from 3.00 to 2.47 Å.", "energy_eV": {"HSE06": 3871.173}, "of_which_Kumagai_Oba_correction_eV": 0.132, "nearest_atoms": ["Zn 0.42 0.42 0.42", "Cu -1.33 -1.34 0.42", "Cu 0.42 -1.33 -1.34", "Cu -1.35 0.41 -1.34", "O 1.53 1.53 1.52"]}, {"method": "HSE06", "charge": 0, "stable_for_fermi_levels_eV": [1.4, 1.9], "net_spin_μB": 1, "structure": "One Zn lies 0.39 Å from a 2-fold site of Cu, with 1 O at 1.98 Å and 1 Cu at 2.50 Å. A 4-fold site of O is empty, 1.48 Å from the Zn. Of the host's other atoms, these have drawn together: Cu–Cu from 3.00 to 2.40 Å, Cu–Cu from 3.00 to 2.42 Å and Cu–Cu from 3.00 to 2.42 Å. Its largest moments, in μB, are 0.14 on Zn.", "energy_eV": {"HSE06": 3872.576}, "of_which_Kumagai_Oba_correction_eV": 0, "nearest_atoms": ["Zn 0.42 0.48 0.38", "Cu -1.38 0.26 -1.34", "Cu 0.32 -1.47 -1.34", "Cu -1.39 -1.47 0.36", "O 1.57 1.52 1.61"], "next_state_found": {"method": "HSE06", "higher_by_eV": {"HSE06": 0.9}, "net_spin_μB": 1, "structure": "One O lies between the sites, with 1 Zn at 1.98 Å and 5 Cu at 2.05 to 2.27 Å. One Zn lies 0.40 Å from a 2-fold site of Cu, with 2 O at 1.95 to 1.98 Å and 3 Cu at 2.49 to 2.54 Å. A 4-fold site of O is empty, 1.94 Å from the O and 1.44 Å from the Zn. A 4-fold site of O is empty, 1.74 Å from the O and 3.52 Å from the Zn. The two empty sites are 3.68 Å apart. Those two atoms are 1.98 Å apart. Of the host's other atoms, these have drawn together: Cu–Cu from 3.00 to 2.49 Å, Cu–Cu from 3.00 to 2.49 Å, Cu–Cu from 3.00 to 2.51 Å, Cu–Cu from 3.00 to 2.49 Å and Cu–Cu from 3.00 to 2.49 Å. Its largest moments, in μB, are 0.18 on O."}}, {"method": "HSE06", "charge": -1, "stable_for_fermi_levels_eV": [1.9, 2.03], "net_spin_μB": 0, "structure": "One Zn lies 0.41 Å from a 2-fold site of Cu, with 1 O at 2.04 Å and 1 Cu at 2.50 Å. A 4-fold site of O is empty, 1.61 Å from the Zn. Of the host's other atoms, these have drawn together: Cu–Cu from 3.00 to 2.37 Å, Cu–Cu from 3.00 to 2.40 Å and Cu–Cu from 3.00 to 2.42 Å.", "energy_eV": {"HSE06": 3874.474}, "of_which_Kumagai_Oba_correction_eV": 0.234, "nearest_atoms": ["Zn 0.49 0.54 0.33", "Cu -1.44 0.17 -1.21", "Cu 0.19 -1.59 -1.24", "Cu -1.55 -1.66 0.37", "O 1.57 1.53 1.76"], "next_state_found": {"method": "HSE06", "higher_by_eV": {"HSE06": 0.08}, "net_spin_μB": 0, "structure": "One Zn lies on a 2-fold site of Cu, with 1 O at 2.00 Å and 2 Cu at 2.49 to 2.54 Å. A 4-fold site of O is empty, 1.75 Å from the Zn. Of the host's other atoms, these have drawn together: Cu–Cu from 3.00 to 2.42 Å, Cu–Cu from 4.25 to 2.75 Å, Cu–Cu from 3.00 to 2.43 Å, Cu–Cu from 3.00 to 2.42 Å and Cu–Cu from 3.00 to 2.43 Å, and 1 more pairs."}}], "search": {"charges_tried": [-3, -2, -1, 0, 1, 2, 3], "r2SCAN_relaxations_in_the_small_cell": 317, "r2SCAN_relaxations_in_the_main_cell": 35, "HSE06_relaxations": 14}, "host_crystal": {"lattice": "relaxed in r²SCAN", "primitive_cell_Å": ["4.2457 0.0000 0.0000", "0.0000 4.2457 0.0000", "0.0000 0.0000 4.2457"], "atoms_Å": ["Cu 0.0000 0.0000 0.0000", "Cu 0.0000 2.1228 2.1228", "Cu 2.1228 2.1228 0.0000", "Cu 2.1228 0.0000 2.1228", "O 1.0614 1.0614 1.0614", "O 3.1842 3.1842 3.1842"], "static_permittivity_in_r2SCAN_xx_yy_zz": [9.2, 9.2, 9.2], "supercells": {"small": {"atoms": 72, "nearest_image_Å": 10.4}, "main": {"atoms": 120, "nearest_image_Å": 12.7, "matrix": [[-2, 1, 2], [2, -2, 1], [2, 1, 2]], "k_point": [0.23, -0.23, 0.25]}, "large": {"atoms": 240, "nearest_image_Å": 15.9}}}, "run_times": ["search of many r²SCAN relaxations, four at a time, in the small cell, 12 runs (71 to 72 atoms): 535 to 1,692 s each on 16 vCPUs (AMD EPYC).", "r²SCAN relaxation, in the main cell, 36 runs: 57 to 352 s each on 8 vCPUs (AMD EPYC, Intel Xeon).", "HSE06 band edges, in the primitive cell (6 atoms): 10 s on 32 vCPUs (AMD EPYC).", "r²SCAN band edges, in the primitive cell, 2 runs (6 atoms): 4 to 7 s each on 32 vCPUs (AMD EPYC).", "HSE06 relaxation, in the main cell, 15 runs: 5 to 13 s each on one H100.", "r²SCAN relaxation, in the large cell, 4 runs: 5 to 10 s each on one H100."]}